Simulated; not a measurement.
{"material": "amorphous SiO₂/largely crystalline HfO₂ with an oxide layer of 50% Ce and 50% Te", "family": "dipole layers between amorphous silica and largely crystalline hafnia", "design": {"dopant": "Ce", "codopant": "Te", "share": 50}, "added_cations_1e14_per_cm2": {"Ce": 3.63, "Te": 3.63}, "method": "Learned potentials made this structure. NEP89 quenched the two films, and PET-MAD relaxed them, and then, with every mass set to 25 u, melted the middle of the stack at 5000 K, held it at 3200 K for 4.5 ps, cooled it to 1400 K in 9 ps and then to 100 K, and relaxed it. r²SCAN at 500 eV (PAW, Γ point, dipole correction) then relaxed it for up to 12 steps, towards 0.12 eV/Å. Atoms tagged 0 stayed where the potentials put them, and those tagged 2 moved as one body. The undoped stacks' and crystalline oxides' values were calculated beforehand in the DFT code, with the same PAW files. A threshold shift is the vacuum step of a blank, which is the same stack with a layer of HfO₂, less this stack's.", "check_against_measurements": "This method missed its check: for six elements, differences between mean shifts were 0.32 V off, where 0.25 was allowed and predicting no change gives 0.44. That supports a large change's direction, and not its size. The other quantities are unchecked. No measured shift was compared for Ce. No measured shift was compared for Te.", "limits": "There is no silicon channel, gate metal or fixed charge, and the layer was put at the interface by hand. The potentials have no explicit long-range electrostatics. PET-MAD's energies favour large dipoles more than r²SCAN's do, so it probably exaggerates differences between layers. The slab's free faces can set its gap. The melt's height is fixed by an assumed volume for each oxide, which the added thickness mostly repeats.", "note": "This is one small glass. Its step scatters from glass to glass by 0.6 to 1.2 V, depending on the layer, so only the mean of many is a prediction. A state's shares are as the DFT code divides it among the atoms, and another division would give other shares.", "zero_of_the_shifts": "The blank only adds HfO₂ to HfO₂, which should shift nothing, yet its vacuum step lies 0.26 ± 0.05 V from that of the stack with no layer, for an unknown cause. So the zero of these shifts is unsure by about that much, and those from the blank were mostly more negative than the measured ones.", "threshold_shift_of_all_cells_V": {"mean": -0.607, "standard_error": 0.07, "cells": 121, "mean_from_the_stack_with_no_layer": -0.352}, "r2SCAN": {"vacuum_step_hafnia_less_silica_eV": -1.337, "slab_gap_eV": 1.628, "highest_filled_state_shares": {"O": 0.94, "Si": 0.0, "Hf": 0.03, "Ce": 0.0, "Te": 0.03}, "lowest_empty_state_shares": {"O": 0.04, "Si": 0.0, "Hf": 0.0, "Ce": 0.96, "Te": 0.0}, "threshold_shift_V": 0.339, "largest_force_left_eV_per_angstrom": 0.22, "dopants": {"Ce": {"effective_coordination_number": 4.89, "oxygen_bond_angstrom": 2.234, "share_of_its_oxygens_on_Si": 0.47, "share_of_its_oxygens_on_Hf": 0.42}, "Te": {"effective_coordination_number": 3.34, "oxygen_bond_angstrom": 1.933, "share_of_its_oxygens_on_Si": 0.14, "share_of_its_oxygens_on_Hf": 0.79}}, "Si_O_Si_bridges": 42, "oxygens_on_one_Si": 12, "O_O_bonds": 0}, "structure_from_the_learned_potentials": {"cell_angstrom": [10.5, 10.5, 30.0], "elements": "O O Si Si Si Si O Si O O O Si O O O O O O O O Si Si Si Si O O O O O O O Si O O O O O O Si O Si O O O Si Si Si Si O O Si Si Si O O O Si O O O O O O Si Si Si O O O O O O Hf O O O Hf O Hf O O Hf Hf O Hf O O O O Hf O Hf Hf O O O O O O O O O O O O O O O O Hf O O Hf Hf O Hf O O O O Hf Hf Hf O Hf Hf Hf Hf O O O O O O Hf O O O O Hf Hf O O Hf O O O O O Ce O O O Te O Te O O Ce O Te Ce Te O O O O Ce", "tags": "010000111110011101010010010000100010011011011011111011111011000100110000112111222221222122211122112221212111111212222112121212211211222112112121111111111111111111111111", "positions_angstrom": [[1.488, 1.186, 7.033], [3.964, 1.639, 9.987], [5.208, 3.607, 6.377], [2.001, 6.512, 8.598], [0.108, 1.765, 7.728], [2.524, 10.424, 6.807], [8.226, 1.745, 12.986], [9.737, 2.401, 12.829], [9.66, 3.748, 11.886], [0.049, 1.326, 11.914], [5.367, 5.732, 12.623], [10.142, 4.735, 8.028], [2.964, 9.984, 8.326], [8.117, 8.185, 10.586], [5.751, 1.603, 11.906], [6.518, 10.1, 13.22], [0.076, 7.246, 5.234], [7.62, 7.232, 12.936], [6.92, 10.474, 6.246], [7.696, 0.281, 10.835], [5.449, 0.636, 6.58], [6.545, 5.991, 6.519], [6.97, 5.731, 12.704], [3.738, 6.014, 6.242], [5.057, 3.62, 7.994], [6.163, 3.452, 10.069], [7.717, 6.801, 5.763], [5.443, 2.107, 5.9], [2.614, 6.814, 5.41], [1.752, 9.341, 5.875], [2.203, 7.301, 9.949], [5.653, 4.68, 9.057], [9.348, 0.839, 7.218], [1.266, 7.563, 7.602], [10.036, 9.888, 10.043], [9.539, 5.99, 7.207], [3.376, 6.123, 7.827], [4.596, 9.758, 10.478], [9.128, 4.92, 10.958], [9.103, 8.836, 6.348], [7.145, 0.766, 12.296], [0.452, 1.63, 9.326], [10.342, 3.314, 7.247], [10.454, 2.7, 14.225], [9.836, 6.801, 15.839], [9.23, 7.217, 6.163], [5.015, 2.578, 10.819], [10.469, 8.882, 14.044], [4.651, 5.495, 10.071], [9.231, 4.564, 9.38], [0.566, 0.546, 10.598], [4.172, 0.146, 9.205], [4.18, 5.211, 11.622], [3.784, 8.402, 12.664], [9.832, 6.381, 11.439], [4.086, 3.576, 11.715], [8.812, 7.619, 11.905], [7.96, 9.428, 8.443], [8.211, 7.04, 15.891], [1.918, 10.263, 11.089], [6.523, 4.466, 5.951], [3.907, 4.44, 5.814], [3.986, 0.092, 6.06], [8.436, 9.638, 9.967], [1.427, 7.761, 5.985], [8.323, 10.082, 7.016], [7.566, 5.276, 11.255], [7.592, 4.849, 13.869], [5.176, 6.732, 6.052], [1.083, 5.178, 8.638], [6.45, 5.825, 8.169], [5.37, 0.556, 8.199], [6.776, 1.912, 20.707], [8.692, 3.034, 16.157], [7.443, 4.173, 22.944], [2.241, 0.19, 21.106], [5.016, 6.828, 17.654], [0.506, 9.698, 19.214], [7.444, 7.954, 24.323], [0.448, 6.707, 22.742], [3.943, 4.178, 22.954], [5.694, 5.289, 23.227], [3.941, 7.956, 24.329], [4.004, 5.49, 18.932], [5.694, 0.045, 23.236], [0.443, 4.178, 22.953], [9.193, 1.408, 24.716], [6.158, 8.513, 17.502], [2.192, 1.412, 24.723], [3.943, 2.708, 24.347], [5.693, 1.41, 24.713], [10.498, 9.802, 17.145], [7.036, 9.277, 19.111], [9.973, 1.313, 17.399], [2.193, 9.105, 24.76], [2.193, 3.857, 24.766], [10.444, 4.223, 18.115], [5.079, 4.96, 16.734], [9.19, 3.853, 24.765], [0.446, 9.432, 22.943], [3.936, 1.459, 22.76], [5.029, 2.459, 20.04], [2.192, 6.662, 24.707], [4.898, 8.023, 19.704], [7.442, 1.455, 22.758], [9.288, 5.258, 21.023], [0.535, 6.716, 19.302], [7.342, 0.878, 19.126], [4.087, 10.448, 18.449], [3.644, 0.435, 16.536], [9.158, 0.359, 21.154], [3.931, 6.708, 22.743], [7.921, 1.401, 17.238], [0.445, 7.955, 24.328], [5.695, 9.101, 24.755], [2.193, 0.051, 23.241], [7.443, 9.428, 22.937], [6.685, 5.75, 18.529], [2.152, 5.316, 21.05], [3.941, 9.432, 22.944], [0.43, 0.954, 20.624], [0.443, 2.708, 24.348], [3.917, 9.839, 20.25], [9.194, 6.658, 24.695], [0.43, 4.71, 19.968], [9.193, 5.288, 23.227], [2.193, 5.295, 23.232], [5.465, 3.909, 18.74], [3.318, 7.621, 16.884], [5.696, 3.854, 24.766], [10.445, 7.268, 14.38], [0.076, 7.787, 16.874], [5.691, 6.661, 24.694], [0.445, 1.46, 22.761], [7.443, 2.706, 24.344], [2.816, 5.865, 12.15], [5.748, 10.398, 20.969], [9.192, 9.098, 24.753], [1.51, 9.212, 13.741], [7.462, 5.904, 20.408], [9.195, 0.045, 23.236], [3.682, 1.508, 14.642], [7.441, 6.701, 22.74], [3.781, 6.462, 20.64], [9.752, 8.791, 12.544], [7.961, 7.821, 19.986], [5.595, 5.576, 21.125], [7.238, 3.734, 20.061], [5.465, 7.167, 15.351], [1.803, 7.772, 11.885], [5.816, 3.258, 14.843], [6.642, 0.454, 16.033], [9.611, 9.718, 15.123], [0.06, 3.353, 16.319], [9.947, 5.181, 15.778], [4.031, 3.31, 15.308], [4.256, 9.513, 15.101], [0.67, 2.777, 20.226], [7.106, 9.04, 15.436], [8.407, 9.706, 17.602], [0.536, 8.136, 20.46], [7.198, 4.712, 15.915], [3.649, 7.71, 15.0], [6.678, 2.993, 17.5], [3.944, 2.471, 17.051], [1.8, 10.489, 16.607], [2.496, 8.156, 20.533], [3.999, 10.408, 12.489]]}, "structure_after_r2SCAN": {"cell_angstrom": [10.5, 10.5, 30.0], "elements": "O O Si Si Si Si O Si O O O Si O O O O O O O O Si Si Si Si O O O O O O O Si O O O O O O Si O Si O O O Si Si Si Si O O Si Si Si O O O Si O O O O O O Si Si Si O O O O O O Hf O O O Hf O Hf O O Hf Hf O Hf O O O O Hf O Hf Hf O O O O O O O O O O O O O O O O Hf O O Hf Hf O Hf O O O O Hf Hf Hf O Hf Hf Hf Hf O O O O O O Hf O O O O Hf Hf O O Hf O O O O O Ce O O O Te O Te O O Ce O Te Ce Te O O O O Ce", "tags": "010000111110011101010010010000100010011011011011111011111011000100110000112111222221222122211122112221212111111212222112121212211211222112112121111111111111111111111111", "positions_angstrom": [[1.488, 1.186, 7.033], [3.909, 1.618, 9.963], [5.208, 3.607, 6.377], [2.001, 6.512, 8.598], [0.108, 1.765, 7.728], [2.524, 10.424, 6.807], [8.155, 1.698, 12.942], [9.677, 2.29, 12.781], [9.639, 3.666, 11.891], [-0.021, 1.223, 11.877], [5.256, 5.68, 12.616], [10.142, 4.735, 8.028], [2.964, 9.984, 8.326], [7.993, 8.192, 10.684], [5.722, 1.633, 11.833], [6.38, 10.074, 13.002], [0.076, 7.246, 5.234], [7.525, 7.024, 12.976], [6.92, 10.474, 6.246], [7.714, 0.322, 10.749], [5.449, 0.636, 6.58], [6.545, 5.991, 6.519], [6.853, 5.536, 12.732], [3.738, 6.014, 6.242], [5.057, 3.62, 7.994], [6.13, 3.434, 10.051], [7.717, 6.801, 5.763], [5.443, 2.107, 5.9], [2.614, 6.814, 5.41], [1.752, 9.341, 5.875], [2.241, 7.316, 9.923], [5.653, 4.68, 9.057], [9.348, 0.839, 7.218], [1.266, 7.563, 7.602], [10.02, 9.729, 10.106], [9.539, 5.99, 7.207], [3.376, 6.123, 7.827], [4.627, 9.724, 10.438], [9.069, 4.809, 10.939], [9.103, 8.836, 6.348], [7.089, 0.767, 12.184], [0.419, 1.529, 9.326], [10.342, 3.314, 7.247], [10.407, 2.473, 14.192], [9.504, 6.034, 15.922], [9.23, 7.217, 6.163], [4.946, 2.586, 10.77], [10.218, 8.099, 14.23], [4.642, 5.498, 10.056], [9.206, 4.49, 9.358], [0.526, 0.444, 10.585], [4.172, 0.146, 9.205], [4.08, 5.205, 11.573], [3.566, 8.372, 12.72], [9.718, 6.288, 11.35], [3.993, 3.567, 11.649], [8.691, 7.461, 11.919], [7.96, 9.428, 8.443], [7.892, 6.183, 16.204], [1.849, 10.152, 11.135], [6.523, 4.466, 5.951], [3.907, 4.44, 5.814], [3.986, 0.092, 6.06], [8.403, 9.586, 9.974], [1.427, 7.761, 5.985], [8.323, 10.082, 7.016], [7.506, 5.117, 11.292], [7.305, 4.55, 13.894], [5.176, 6.732, 6.052], [1.083, 5.178, 8.638], [6.45, 5.825, 8.169], [5.37, 0.556, 8.199], [5.908, 1.064, 20.638], [8.429, 2.093, 15.954], [6.745, 2.988, 22.78], [1.573, -0.872, 20.97], [4.539, 6.086, 17.689], [0.064, 8.604, 19.146], [6.745, 6.769, 24.158], [-0.25, 5.522, 22.577], [3.245, 2.994, 22.789], [4.996, 4.105, 23.063], [3.243, 6.772, 24.164], [3.402, 4.522, 18.7], [4.995, -1.139, 23.071], [-0.255, 2.993, 22.789], [8.495, 0.223, 24.551], [5.781, 7.771, 17.88], [1.494, 0.228, 24.559], [3.245, 1.524, 24.182], [4.995, 0.225, 24.549], [10.206, 9.05, 17.158], [6.918, 8.534, 19.408], [9.581, 0.419, 17.746], [1.495, 7.92, 24.595], [1.495, 2.673, 24.602], [9.682, 3.222, 18.079], [4.634, 4.155, 16.543], [8.491, 2.668, 24.6], [-0.252, 8.247, 22.779], [3.237, 0.275, 22.596], [4.266, 1.526, 19.748], [1.494, 5.478, 24.542], [4.036, 6.946, 19.581], [6.744, 0.27, 22.594], [8.574, 4.148, 20.919], [-0.074, 5.595, 19.171], [6.81, 0.169, 19.152], [3.376, 9.544, 18.374], [3.223, -0.229, 16.518], [8.501, -1.042, 20.88], [3.233, 5.523, 22.578], [7.601, 0.697, 17.34], [-0.253, 6.77, 24.164], [4.997, 7.916, 24.59], [1.495, -1.134, 23.076], [6.745, 8.243, 22.772], [6.081, 4.893, 18.437], [1.484, 4.14, 20.907], [3.243, 8.248, 22.779], [-0.227, -0.152, 20.438], [-0.255, 1.523, 24.183], [3.261, 8.778, 20.107], [8.496, 5.473, 24.531], [-0.275, 3.62, 19.915], [8.495, 4.104, 23.063], [1.495, 4.11, 23.068], [4.841, 3.009, 18.509], [2.857, 6.737, 16.68], [4.998, 2.67, 24.601], [9.832, 6.526, 14.39], [-0.159, 7.031, 16.85], [4.993, 5.476, 24.529], [-0.253, 0.275, 22.596], [6.745, 1.521, 24.179], [2.707, 5.864, 12.049], [5.129, 9.343, 20.798], [8.494, 7.914, 24.589], [1.326, 8.214, 14.135], [6.787, 4.919, 20.344], [8.496, -1.14, 23.072], [3.422, 0.862, 14.602], [6.743, 5.517, 22.575], [3.05, 5.338, 20.474], [9.744, 8.456, 12.676], [7.488, 6.787, 20.048], [4.886, 4.52, 20.972], [6.497, 2.796, 19.957], [5.235, 6.509, 15.569], [1.687, 7.842, 11.811], [5.46, 2.654, 14.642], [6.415, -0.304, 16.113], [9.317, 8.983, 15.249], [-0.285, 2.626, 16.274], [9.726, 4.436, 15.86], [3.706, 2.723, 15.237], [4.096, 8.83, 15.347], [-0.022, 1.695, 20.17], [6.816, 8.195, 15.891], [8.077, 8.862, 17.741], [-0.137, 7.007, 20.332], [6.863, 3.936, 15.869], [3.445, 7.098, 14.925], [6.373, 2.309, 17.374], [3.636, 1.811, 16.982], [1.372, 9.906, 16.482], [1.772, 7.043, 20.548], [4.208, 10.282, 12.503]]}, "run_times": ["melt and quench of 2 cells with the learned potential PET-MAD, 64 runs (168 atoms): 3,313 to 7,117 s each on 4 vCPUs (AMD EPYC).", "r²SCAN relaxation, 127 runs (168 atoms): 425 to 18,325 s each on 16 vCPUs (AMD EPYC, Intel Xeon).", "HSE06 single point, 4 runs (168 atoms): 764 to 3,109 s each on 16 vCPUs (AMD EPYC, Intel Xeon)."]}